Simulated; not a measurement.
{"formula": "Pd3Cu12Au", "space_group": "P4/mmm", "property": "Mössbauer parameters", "of": {"nucleus": "197Au"}, "method": {"name": "r²SCAN", "program": "dft", "known_error": "Those of linear gold(I) were 11 to 38% too small, and those of square-planar gold(III) up to 1.9 mm/s off, most of all where the measured one is near zero."}, "notes": ["Spin–orbit coupling is left out, which can move the gradients at and beside Au. In our tests it moved some heavy elements' by next to nothing, and Bi's in Bi₂Se₃ by over half.", "The line was fitted to shifts from −1.47 to +2.45 mm/s, so one outside that range may be further off."], "caution": "Some of these results are doubtful; see the notes after them.", "structure": {"cell": {"a": 3.687, "c": 14.756}, "sites": [["Pd", "1a", 0, 0, 0], ["Pd", "2g", 0, 0, 0.2479], ["Cu", "1c", 0.5, 0.5, 0], ["Cu", "1d", 0.5, 0.5, 0.5], ["Cu", "2h", 0.5, 0.5, 0.2473], ["Cu", "4i", 0, 0.5, 0.1238], ["Cu", "4i", 0, 0.5, 0.3713], ["Au", "1b", 0, 0, 0.5]], "relaxed_in": "r²SCAN", "starting_structure": "a calculated one from the Alexandria database"}, "values": {"sites": {"Au": {"isomer_shift_mm_per_s": null, "quadrupole_splitting_mm_per_s": -0.13}}}, "ground_state": {"method": "r²SCAN", "program": "dft", "energy_above_hull_meV_per_atom": 1, "magnetic_order": "none"}, "notes_on_the_results": {"notes": ["The parameters are for atoms at rest. Velocities are for the γ ray of 77.3 keV. The splitting has the sign of eQVzz, for the ground level's tabulated quadrupole moment Q of +547 mb (Stone, IAEA, INDC(NDS)-0833, 2021).", "At Au the isomer shift comes out as +2.62 mm/s.", "At Au, a coarser mesh of k-points changes the quadrupole splitting by 0.04 mm/s.", "So its gradient, in 10²¹ V/m², isn't given as a value: Vzz = −1.27 along c and η = 0.", "By Löwdin's projections in the DFT code, Au's d orbitals hold 9.73 electrons, and dxy + dx²−y² − (dxz + dyz)/2 − dz² is 0.00, with z along the axis of Vzz. These counts move charge from anions to cations, so they compare only between sites with like neighbours, and to about 0.03 electron. A positive imbalance makes Vzz more positive, but uneven p orbitals, which aren't counted, often outweigh it.", "The isomer shift is against a source in Pt, from the density at the nucleus by a straight line that is fitted to the measured shifts of 12 sites. It misses those by nearly a fifth of their range, so the shift isn't given as a value."]}, "run_times": {"this_property": ["r²SCAN single point with electric field gradients (16 atoms, 864 k-points): 97 s on 4 vCPUs (Intel Xeon).", "r²SCAN single point with electric field gradients on a coarser k-mesh as a check (16 atoms, 484 k-points): 37 s on 4 vCPUs (Intel Xeon).", "r²SCAN single point (16 atoms, 1,014 k-points): 30 s on 16 vCPUs (AMD EPYC).", "Together these used 17 vCPU-minutes."]}}